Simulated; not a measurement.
{"formula": "Fe", "space_group": "Im-3m", "property": "sound speeds, the Debye temperature, and rough estimates of the thermal conductivity", "method": {"name": "Christoffel's equation for sound, starting from the crystal as relaxed in revPBE", "program": "dft", "run_in": "revPBE", "by_quantity": ["Debye temperature, longitudinal speed of sound, transverse speed of sound: revPBE, from the elastic constants"], "in_general": "The elastic constants, from strained cells in the ground state's own method, give the speeds and the Debye temperature. Cahill's model gives the conductivity of a glass, and Slack's formula a rough one for the crystal, with no scattering calculated and the anharmonicity guessed from Poisson's ratio. In our test on 51 measured crystals, with r²SCAN's elastic constants, Slack's was typically off by a factor of 2.6, either way. The ground state's own program gives the stresses. Our own scripts fit the elastic constants to them, and apply the published formulas."}, "values": {"longitudinal_sound_speed_of_a_polycrystal_in_km/s": 5.94, "shear_sound_speed_of_a_polycrystal_in_km/s": 3.1, "Debye_mean_of_the_sound_speeds_in_km/s": 3.45, "highest_sound_speed_in_any_direction_in_km/s": 6.13, "lowest_sound_speed_in_any_direction_in_km/s": 2.74, "acoustic_impedance_of_a_polycrystal_in_MRayl": 47.5, "Debye_temperature_from_the_elastic_constants_in_K": 454, "least_lattice_thermal_conductivity_at_300_K_by_Cahill's_model_in_W/(m_K)": 1.12, "lattice_thermal_conductivity_at_300_K_by_Slack's_formula_in_W/(m_K)": null}, "structure": {"cell": {"a": 2.853}, "sites": [["Fe", "2a", 0, 0, 0]], "relaxed_in": "revPBE", "starting_structure": "a measured one from the Crystallography Open Database"}, "notes_on_the_results": {"notes": ["Sound, from the elastic constants by the DFT code's revPBE: in a polycrystal 5.94 km/s lengthwise and 3.10 in shear, from a bulk modulus of 180 GPa, a shear modulus of 76.6 GPa and a density of 7.99 g/cm³. Its acoustic impedance is 47.5 MRayl.", "The three waves' speeds in km/s are 5.70, 3.36 and 3.36 along a. Over all directions they range from 2.74 to 6.13.", "Debye temperature: 454 K, from a mean speed of 3.45 km/s, which is over the single crystal's directions and weights the slowest waves most.", "Cahill's model gives 1.12 W/(m K) at 300 K for the conductivity that its lattice would have as a glass, which is roughly the least that it could have.", "In revPBE it is a metal, whose electrons carry and scatter heat, so Slack's estimate is left out."]}, "run_times": {"this_calculation": ["revPBE relaxation in a fixed cell for the elastic constants, 2 runs (1 atom, 33×33×33 k-mesh, spin-polarised, 1 step): 10 to 13 s each on 16 vCPUs (AMD EPYC).", "revPBE relaxation in a fixed cell for the elastic constants (1 atom, 33×33×33 k-mesh, spin-polarised, 1 step): 15 s on 4 vCPUs (Intel Xeon).", "Together these used 7.1 vCPU-minutes."]}}